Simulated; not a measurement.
{"formula": "LaAgSe2", "space_group": "P-42_1m", "property": "Bader charges", "method": {"name": "r²SCAN+rVV10, with Bader's analysis of the density", "program": "our DFT code", "known_error": "In our tests on over 100 crystals, our DFT code's and VASP's mean charges of an element differed by 0.01 e in the median, and by about 0.3 e at most, in perchlorates, where our DFT code's match a calculation with all the electrons."}, "notes": ["A Bader charge is not an oxidation state: in a salt it's usually smaller, and in an alloy it also counts how the atoms share the space.", "Our own script averages the atoms' charges, and gives any maximum of the density on a bond between two like atoms of a non-metal or metalloid to those atoms.", "The remaining notes are on the crystal's structure and ground state.", "r²SCAN+rVV10 puts Cu's and Ag's filled d levels too high, so such a compound's gap is typically 0.6 to 1.1 eV too narrow, and can close."], "structure": {"cell": {"a": 6.957, "c": 4.546}, "sites": [["Ag", "2a", 0, 0, 0], ["La", "2c", 0, 0.5, 0.2459], ["Se", "4e", 0.2, 0.7, 0.7503]], "relaxed_in": "r²SCAN+rVV10", "starting_structure": "a calculated one, made by putting other elements into a structure from the Materials Project or the Crystallography Open Database and relaxing it with the learned potential PET-OMat"}, "values": {"mean_charges_e": {"Ag": 0.27, "La": 1.86, "Se": -1.07}, "mean_basin_volumes_Å3": {"Ag": 23.2, "La": 21.5, "Se": 32.6}}, "ground_state": {"method": "r²SCAN+rVV10", "program": "our DFT code", "energy_above_hull_meV_per_atom": 54, "magnetic_order": "none"}, "notes_on_the_results": {"notes": ["The remaining notes are on the crystal's structure and ground state.", "Another structure of this formula, one built by analogy with a form of LaCuSe₂, in space group P2_1/c, lies 53 meV per atom below the crystal."]}, "run_times": {"this_property": ["Our DFT code, r²SCAN+rVV10 single point with Bader charges (8 atoms, 180 k-points): 32 s on 4 vCPUs (AMD EPYC)."]}}